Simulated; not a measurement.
{"formula": "BiThTe", "space_group": "P4/nmm", "property": "plasma frequency and Fermi velocity", "method": {"name": "r²SCAN+rVV10", "program": "The DFT code and BoltzTraP2 26.3.1", "known_error": "In our tests on 28 metals, its plasma frequencies missed the measured ones by 13% in the median and were mostly too high, most of all in the magnets Fe and FeSn, at 1.7 and 2.6 times the measured."}, "notes": ["BoltzTraP2 interpolated the bands from 720 irreducible k-points. The sums over the Fermi surface are at 300 K, without spin–orbit coupling. The plasma frequency is Drude's, unscreened. All electrons are taken to have one mean free path λ, which isn't calculated. Correlations that make electrons heavier are left out."], "values": {"plasma_frequency_eV": 4.32, "rms_fermi_velocity_1e5_m_per_s": 7.12, "resistivity_times_mean_free_path_1e-16_ohm_m2": 21.0, "lowest_plasma_frequency_eV": 1.28, "highest_plasma_frequency_eV": 5.22, "resistivity_times_mean_free_path_along_best_axis_1e-16_ohm_m2": 15.0, "resistivity_times_mean_free_path_along_worst_axis_1e-16_ohm_m2": 107}, "structure": {"origin_choice": 2, "cell": {"a": 4.504, "c": 9.191}, "sites": [["Bi", "2a", 0.75, 0.25, 0], ["Th", "2c", 0.25, 0.25, 0.274], ["Te", "2c", 0.25, 0.25, 0.6317]], "relaxed_in": "r²SCAN+rVV10", "starting_structure": "a calculated one from the Materials Project"}, "ground_state": {"method": "r²SCAN+rVV10", "program": "dft", "energy_above_hull_meV_per_atom": 0, "magnetic_order": "none"}, "notes_on_the_results": {"notes": ["The plasma frequency is 5.22 eV in the ab plane and 1.28 along c, with a root mean square of 4.32. On their own k-mesh, these sums have 0.44 states per eV and atom at the Fermi level.", "The resistivity times λ is 15.0 × 10⁻¹⁶ Ω m² in the ab plane and 107 along c, with a harmonic mean of 21.0."]}, "run_times": {"this_property": ["r²SCAN+rVV10 single point with band energies (6 atoms, 216 k-points, bands at 50 k-points): 13 s on 4 vCPUs (AMD EPYC).", "r²SCAN+rVV10 single point with band energies, 6 runs (6 atoms, 216 k-points): from 9 s (bands at 126 k-points) to 15 s (bands at 320 k-points) on 16 vCPUs (AMD EPYC), summing to 75 s.", "BoltzTraP2, band interpolation and Boltzmann transport, 4 runs (6 atoms, 4 bands): from 3 s (126 irreducible k-points) to 7 s (720 irreducible k-points) on 4 vCPUs (AMD EPYC), summing to 21 s.", "Together these used 22 vCPU-minutes."]}}